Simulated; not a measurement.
{"formula": "BaPr2In2O7", "space_group": "P4_2/mnm", "property": "band gap under pressure", "method": {"name": "r²SCAN, from cells of slightly less and more volume with the shape and atoms relaxed, at 0 K", "program": "our DFT code", "known_error": "In our tests of r²SCAN on nine mostly stiff crystals without moments, the gap's dE/d ln V was on average 1.0 eV from the measured one and its dE/dP 7 meV per GPa, though a soft crystal's error per GPa can be many times that; none of those tests used our PAW files with 4f in the core."}, "notes": ["With 4f held in the core, the band edges are those of the other electrons, and the real crystal may have a 4f level between them.", "The remaining notes are on the crystal's structure and ground state.", "Pr is calculated as trivalent, with its 4f electrons held in the core, so their moment and levels are left out. Its PAW file is pslibrary's, regenerated with an added f projector that was set by agreement with VASP.", "Pr's filled 4f level can really lie above the anions' bands, and narrow the gap greatly.", "The gap in r²SCAN is usually too narrow, unless a real 4f level lies inside it."], "structure": {"cell": {"a": 5.926, "c": 20.67}, "sites": [["Ba", "4f", 0.241, 0.241, 0], ["Pr", "8j", 0.2237, 0.2237, 0.1847], ["In", "8j", 0.2417, 0.2417, 0.398], ["O", "4e", 0, 0, 0.0913], ["O", "4e", 0, 0, 0.366], ["O", "4g", 0.2971, 0.7029, 0], ["O", "8h", 0, 0.5, 0.1153], ["O", "8j", 0.3165, 0.3165, 0.2898]], "relaxed_in": "r²SCAN", "starting_structure": "a calculated one from the Materials Project"}, "values": {"gap_slope_with_pressure_meV_per_GPa": 48.9, "gap_slope_with_log_volume_eV": -6.78, "least_direct_gap_slope_with_log_volume_eV": -6.78, "hydrostatic_bulk_modulus_GPa": 139}, "ground_state": {"method": "r²SCAN", "program": "our DFT code", "energy_above_hull_meV_per_atom": 0, "band_gap_eV": 3.21, "magnetic_order_without_4f_moments": "none"}, "notes_on_the_results": {"notes": ["With 2% less and more volume (steps of 0.02 in ln V), and the shape and atoms relaxed, the pressure changes by +2.90 and −2.64 GPa, which is a bulk modulus of 139 GPa. Each 1% of volume changes a by 0.32% and c by 0.35%.", "The r²SCAN gap changes by +135 meV when squeezed and by −136 meV when stretched, so dE/d ln V is −6.78 eV and dE/dP is 48.9 meV per GPa.", "The gap stays direct, so the least direct gap has nearly the same slope."]}, "run_times": {"this_property": ["Our DFT code, r²SCAN relaxation in a fixed cell, 5 runs (48 atoms, 50 k-points): from 19 s (1 step) to 51 s (6 steps) on 16 vCPUs, summing to 3.1 min.", "Our DFT code, r²SCAN single point with band energies, 3 runs (48 atoms, 16 k-points, bands at 17 k-points): 15 to 19 s each on 16 vCPUs, summing to 49 s.", "Together these used 62 vCPU-minutes."]}}